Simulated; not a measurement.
{"material": "amorphous SiO₂/largely crystalline HfO₂ with an oxide layer of V, at 3.6×10¹⁴ cations/cm²", "family": "thinner and thicker dipole layers between amorphous silica and largely crystalline hafnia", "design": {"dopant": "V", "codopant": null, "share": 50, "cations": 4}, "added_cations_1e14_per_cm2": {"V": 3.63}, "method": "Learned potentials made this structure. NEP89 quenched the two films, and PET-MAD relaxed them, and then, with every mass set to 25 u, melted the middle of the stack at 5000 K, held it at 3200 K for 4.5 ps, cooled it to 1400 K in 9 ps and then to 100 K, and relaxed it. r²SCAN at 500 eV (PAW, Γ point, dipole correction) then relaxed it for up to 12 steps, towards 0.12 eV/Å. Atoms tagged 0 stayed where the potentials put them, and those tagged 2 moved as one body. The undoped stacks' and crystalline oxides' values were calculated beforehand in the DFT code, with the same PAW files. A threshold shift is the vacuum step of a blank, which is the same stack with a layer of HfO₂, less this stack's. The blank's layer has as many cations as this one. What HSE06 adds to the blank is taken from a blank with eight. No cell was tested for whether bonds still join the silica to the hafnia.", "check_against_measurements": "At this dose the method failed its check. With La, Al and Y, mean shifts from the blank were 0.165 V off, where predicting no shift gives 0.166, though the three came out in the measured order. From the stack with no layer, which wasn't the check's zero, they were 0.05 V off. The measured values were interpolated or scaled from other doses, and the other elements and quantities are unchecked at this one. No measured shift was compared for V.", "limits": "There is no silicon channel, gate metal or fixed charge, and the layer was put at the interface by hand. The potentials have no explicit long-range electrostatics. PET-MAD's energies favour large dipoles more than r²SCAN's do, so it probably exaggerates differences between layers. The slab's free faces can set its gap. The melt's height is fixed by an assumed volume for each oxide, which the added thickness mostly repeats.", "note": "This is one small glass. Its step scatters from glass to glass by 0.6 to 1.2 V, depending on the layer, so only the mean of many is a prediction. A state's shares are as the DFT code divides it among the atoms, and another division would give other shares.", "zero_of_the_shifts": "The blank only adds HfO₂ to HfO₂, which should shift nothing, yet its vacuum step lies 0.21 ± 0.05 V from that of the stack with no layer, for an unknown cause. So the zero of these shifts is unsure by about that much, and those from the blank were mostly more negative than the measured ones. This layer's mean shift is negative from the blank and positive from the stack with no layer, so the calculation doesn't show which way it moves a threshold.", "threshold_shift_of_all_cells_V": {"mean": -0.183, "standard_error": 0.064, "cells": 127, "mean_from_the_stack_with_no_layer": 0.032}, "r2SCAN": {"vacuum_step_hafnia_less_silica_eV": 0.032, "slab_gap_eV": 1.732, "highest_filled_state_shares": {"O": 0.96, "Si": 0.0, "Hf": 0.04, "V": 0.0}, "lowest_empty_state_shares": {"O": 0.27, "Si": 0.01, "Hf": 0.03, "V": 0.69}, "threshold_shift_V": -0.692, "largest_force_left_eV_per_angstrom": 0.113, "dopants": {"V": {"effective_coordination_number": 3.72, "oxygen_bond_angstrom": 1.703, "share_of_its_oxygens_on_Si": 0.2, "share_of_its_oxygens_on_Hf": 0.73}}, "Si_O_Si_bridges": 44, "oxygens_on_one_Si": 8, "O_O_bonds": 0}, "structure_from_the_learned_potentials": {"cell_angstrom": [10.5, 10.5, 28.0], "elements": "O O Si O O Si O O O O Si Si O Si O O Si Si Si O Si O O O Si Si O O O O Si Si O O O O Si O O O O O Si O Si Si O Si O O O O Si O O O O O O O O Si O Si Si Si O O Si O O O O O Hf O O O O O O Hf Hf Hf Hf O Hf Hf O O O O O O O Hf O Hf O O O O O O Hf O Hf Hf O O Hf O Hf O O O O O Hf Hf Hf O O Hf O O O Hf O O O Hf Hf O O Hf O O O O Hf Hf O O O O O O O V O V O V V O O O", "tags": "10011100110111100111001010010100011010000001010000110001011001111111010121122121211112211111222221211221122211222122111111112222111221221211222211111111111111", "positions_angstrom": [[0.958, 8.758, 10.472], [4.109, 6.675, 7.3], [1.584, 4.051, 7.823], [8.092, 9.061, 12.668], [7.732, 5.469, 10.655], [1.091, 3.618, 10.714], [2.352, 7.379, 5.546], [8.678, 5.124, 7.44], [3.752, 2.177, 10.125], [8.951, 2.712, 9.363], [1.629, 8.667, 6.267], [9.163, 5.499, 11.535], [10.121, 6.801, 11.31], [1.057, 9.574, 9.09], [6.381, 0.203, 11.847], [1.655, 8.47, 7.893], [7.398, 9.168, 8.356], [0.956, 7.673, 11.672], [7.825, 10.097, 11.403], [2.473, 3.758, 11.654], [3.836, 0.393, 6.125], [2.869, 3.189, 7.355], [2.541, 1.139, 17.71], [0.127, 3.354, 7.659], [4.078, 7.078, 12.029], [7.943, 5.652, 6.076], [7.91, 9.407, 5.256], [10.212, 0.09, 8.986], [6.96, 10.434, 7.436], [0.405, 8.698, 16.197], [5.672, 6.67, 7.719], [6.789, 10.482, 5.815], [5.194, 10.15, 5.575], [2.134, 0.229, 9.297], [6.822, 0.163, 17.749], [5.534, 3.272, 6.481], [7.579, 8.824, 14.216], [0.074, 8.82, 5.779], [6.182, 8.06, 8.415], [6.534, 6.389, 6.388], [7.602, 4.289, 5.204], [2.514, 9.981, 5.873], [3.943, 3.288, 6.125], [4.503, 10.303, 10.197], [9.007, 8.393, 5.982], [4.871, 10.12, 11.748], [3.984, 0.674, 7.73], [2.973, 6.073, 6.294], [8.116, 2.613, 7.106], [3.692, 1.853, 5.371], [0.685, 2.066, 10.51], [1.688, 4.344, 9.403], [9.042, 3.619, 7.954], [3.614, 4.779, 5.471], [7.008, 1.477, 5.17], [5.073, 6.391, 10.943], [8.846, 6.849, 5.429], [2.468, 6.98, 11.69], [10.242, 4.321, 11.215], [8.65, 8.45, 7.58], [5.913, 5.393, 8.687], [3.614, 0.783, 9.291], [8.928, 0.766, 11.192], [9.8, 1.405, 9.954], [4.077, 3.229, 11.323], [6.115, 5.323, 10.31], [4.148, 5.154, 15.924], [5.44, 3.926, 10.8], [7.038, 2.917, 5.94], [7.694, 9.416, 9.929], [1.665, 5.462, 7.045], [7.43, 7.27, 14.727], [0.504, 6.011, 22.823], [0.876, 2.498, 19.038], [4.836, 4.244, 18.478], [8.144, 7.752, 20.814], [5.424, 0.756, 21.009], [4.449, 6.533, 13.498], [8.188, 2.5, 22.769], [4.341, 9.579, 19.035], [0.499, 2.511, 22.828], [0.899, 0.32, 18.886], [3.428, 7.792, 18.436], [2.128, 5.302, 16.07], [5.22, 3.373, 15.142], [0.497, 9.513, 22.83], [6.896, 4.251, 22.396], [0.04, 7.68, 18.283], [1.705, 9.024, 18.629], [4.325, 3.044, 12.928], [8.336, 9.78, 15.248], [5.398, 2.804, 16.983], [8.144, 4.249, 20.811], [8.188, 9.497, 22.775], [5.423, 4.256, 21.006], [1.646, 7.762, 22.4], [0.174, 0.759, 21.012], [5.325, 6.775, 15.229], [2.894, 7.768, 20.814], [4.568, 2.387, 19.228], [6.509, 5.178, 18.148], [8.144, 0.748, 20.816], [5.423, 7.76, 21.008], [8.601, 2.832, 18.468], [8.465, 5.252, 14.96], [0.172, 7.761, 21.014], [4.308, 2.507, 21.295], [6.895, 7.752, 22.399], [0.904, 3.373, 16.467], [8.708, 5.334, 13.042], [1.644, 0.761, 22.404], [8.193, 5.996, 22.769], [9.559, 2.506, 21.298], [4.182, 6.073, 19.169], [5.747, 2.505, 22.823], [2.94, 9.513, 22.774], [9.792, 9.559, 19.117], [2.342, 7.142, 15.111], [8.295, 4.76, 18.684], [8.551, 9.853, 17.239], [9.455, 2.736, 16.674], [3.3, 2.723, 15.201], [4.348, 0.136, 16.098], [4.973, 0.724, 18.042], [2.895, 4.259, 20.81], [2.945, 6.011, 22.764], [2.942, 2.514, 22.772], [9.561, 6.005, 21.297], [5.928, 9.153, 14.398], [10.379, 6.31, 15.128], [1.743, 4.591, 14.188], [9.557, 9.508, 21.301], [6.893, 0.751, 22.401], [8.497, 3.197, 15.066], [5.751, 6.005, 22.82], [4.312, 6.008, 21.292], [9.739, 6.066, 19.219], [0.173, 4.256, 21.012], [1.729, 6.619, 17.65], [10.097, 0.801, 17.269], [1.649, 4.259, 22.398], [4.307, 9.509, 21.299], [5.746, 9.504, 22.827], [2.894, 0.765, 20.817], [1.353, 2.0, 13.469], [4.602, 8.586, 12.006], [8.754, 7.923, 17.442], [9.159, 4.816, 16.879], [6.045, 1.503, 14.6], [0.778, 7.733, 14.871], [4.536, 7.713, 16.791], [2.46, 3.114, 13.687], [0.699, 8.307, 13.165], [5.043, 0.185, 14.579], [1.918, 2.735, 17.755], [6.441, 5.009, 15.084], [4.098, 0.288, 13.063], [2.86, 4.152, 17.83]]}, "structure_after_r2SCAN": {"cell_angstrom": [10.5, 10.5, 28.0], "elements": "O O Si O O Si O O O O Si Si O Si O O Si Si Si O Si O O O Si Si O O O O Si Si O O O O Si O O O O O Si O Si Si O Si O O O O Si O O O O O O O O Si O Si Si Si O O Si O O O O O Hf O O O O O O Hf Hf Hf Hf O Hf Hf O O O O O O O Hf O Hf O O O O O O Hf O Hf Hf O O Hf O Hf O O O O O Hf Hf Hf O O Hf O O O Hf O O O Hf Hf O O Hf O O O O Hf Hf O O O O O O O V O V O V V O O O", "tags": "10011100110111100111001010010100011010000001010000110001011001111111010121122121211112211111222221211221122211222122111111112222111221221211222211111111111111", "positions_angstrom": [[0.76, 8.691, 10.384], [4.109, 6.675, 7.3], [1.584, 4.051, 7.823], [8.322, 8.933, 12.551], [7.767, 5.437, 10.589], [1.152, 3.632, 10.668], [2.352, 7.379, 5.546], [8.678, 5.124, 7.44], [3.68, 2.185, 10.106], [8.99, 2.672, 9.345], [1.629, 8.667, 6.267], [9.191, 5.43, 11.492], [10.164, 6.724, 11.385], [1.147, 9.551, 9.1], [6.621, 0.124, 11.891], [1.655, 8.47, 7.893], [7.398, 9.168, 8.356], [0.959, 7.683, 11.627], [8.037, 10.031, 11.365], [2.508, 3.797, 11.624], [3.836, 0.393, 6.125], [2.869, 3.189, 7.355], [2.761, 1.151, 17.482], [0.127, 3.354, 7.659], [4.096, 7.157, 11.915], [7.943, 5.652, 6.076], [7.91, 9.407, 5.256], [10.44, 0.184, 8.859], [6.96, 10.434, 7.436], [0.511, 8.756, 16.155], [5.672, 6.67, 7.719], [6.789, 10.482, 5.815], [5.194, 10.15, 5.575], [2.407, -0.071, 9.569], [7.031, 0.22, 17.496], [5.534, 3.272, 6.481], [7.77, 8.785, 14.098], [0.074, 8.82, 5.779], [6.182, 8.06, 8.415], [6.534, 6.389, 6.388], [7.602, 4.289, 5.204], [2.514, 9.981, 5.873], [3.943, 3.288, 6.125], [4.961, 10.564, 10.056], [9.007, 8.393, 5.982], [5.097, 10.15, 11.607], [3.984, 0.674, 7.73], [2.973, 6.073, 6.294], [8.116, 2.613, 7.106], [3.692, 1.853, 5.371], [0.816, 2.078, 10.415], [1.738, 4.396, 9.379], [9.042, 3.619, 7.954], [3.614, 4.779, 5.471], [7.008, 1.477, 5.17], [5.085, 6.307, 10.947], [8.846, 6.849, 5.429], [2.491, 7.038, 11.566], [10.262, 4.268, 11.113], [8.65, 8.45, 7.58], [5.913, 5.393, 8.687], [3.732, 0.763, 9.31], [9.139, 0.691, 11.126], [9.928, 1.408, 9.888], [4.096, 3.22, 11.288], [6.145, 5.278, 10.297], [4.328, 5.254, 15.865], [5.482, 3.856, 10.741], [7.038, 2.917, 5.94], [7.805, 9.4, 9.888], [1.665, 5.462, 7.045], [7.548, 7.256, 14.629], [0.744, 6.07, 22.613], [1.13, 2.514, 18.854], [5.042, 4.314, 18.251], [8.384, 7.811, 20.604], [5.663, 0.816, 20.799], [4.472, 6.759, 13.421], [8.428, 2.559, 22.558], [4.569, 9.642, 18.831], [0.738, 2.57, 22.618], [1.124, 0.37, 18.697], [3.627, 7.866, 18.286], [2.307, 5.32, 15.982], [5.303, 3.425, 14.943], [0.736, 9.572, 22.619], [7.136, 4.31, 22.186], [0.23, 7.733, 18.15], [1.922, 9.075, 18.475], [4.34, 3.076, 12.895], [8.557, 9.747, 15.084], [5.528, 2.813, 16.747], [8.384, 4.308, 20.6], [8.428, 9.556, 22.564], [5.663, 4.315, 20.796], [1.886, 7.821, 22.19], [0.413, 0.818, 20.802], [5.46, 6.86, 15.103], [3.134, 7.827, 20.603], [4.816, 2.449, 19.017], [6.743, 5.172, 17.839], [8.384, 0.807, 20.606], [5.663, 7.818, 20.798], [8.85, 2.892, 18.343], [8.519, 5.234, 14.874], [0.411, 7.82, 20.803], [4.548, 2.566, 21.085], [7.134, 7.811, 22.189], [1.057, 3.435, 16.333], [8.701, 5.157, 12.957], [1.884, 0.82, 22.193], [8.433, 6.055, 22.559], [9.799, 2.565, 21.087], [4.438, 6.134, 18.951], [5.987, 2.564, 22.613], [3.179, 9.572, 22.563], [10.008, 9.628, 18.922], [2.334, 7.132, 14.986], [8.51, 4.816, 18.497], [8.772, 9.862, 17.079], [9.633, 2.752, 16.532], [3.3, 2.971, 15.171], [4.541, 0.229, 15.847], [5.186, 0.794, 17.834], [3.134, 4.318, 20.6], [3.184, 6.07, 22.554], [3.182, 2.573, 22.562], [9.801, 6.064, 21.087], [6.135, 9.172, 14.219], [10.262, 6.533, 14.858], [1.732, 4.732, 14.067], [9.797, 9.567, 21.09], [7.133, 0.81, 22.19], [8.554, 3.187, 15.001], [5.99, 6.064, 22.61], [4.551, 6.067, 21.081], [9.974, 6.085, 19.025], [0.413, 4.315, 20.802], [1.922, 6.643, 17.509], [10.308, 0.848, 17.086], [1.889, 4.318, 22.188], [4.547, 9.568, 21.088], [5.986, 9.563, 22.616], [3.134, 0.824, 20.606], [1.327, 2.123, 13.475], [4.628, 8.641, 11.638], [8.889, 7.943, 17.366], [9.406, 4.856, 16.703], [6.202, 1.602, 14.353], [0.817, 7.83, 14.759], [4.688, 7.841, 16.606], [2.441, 3.243, 13.639], [0.804, 8.443, 13.059], [5.279, 0.231, 14.366], [2.137, 2.753, 17.54], [6.495, 5.03, 14.834], [4.275, 0.313, 12.877], [3.033, 4.181, 17.71]]}, "run_times": ["melt and quench of 2 cells with the learned potential PET-MAD, 64 runs (158 atoms): 4,164 to 5,514 s each on 4 vCPUs (AMD EPYC).", "r²SCAN relaxation, 128 runs (158 atoms): 107 to 878 s each on 16 vCPUs (AMD EPYC, Intel Xeon).", "HSE06 single point, 4 runs (158 atoms): 490 to 1,251 s each on 16 vCPUs (AMD EPYC, Intel Xeon)."]}